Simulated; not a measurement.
{"formula": "Ba2PaO4", "space_group": "Pbam", "property": "a calculation that gave no result", "of": {"calculation": "the phonons' Boltzmann equation", "settings": {"functional": "r2SCAN", "temperature": 300, "grain": 100}}, "method": {"name": "the phonons' Boltzmann equation, for the crystal as relaxed in r²SCAN", "program": "dft"}, "notes": ["The remaining notes are on the crystal's structure and ground state.", "Few compounds of Pa have been made, so a missing competing phase is likelier than usual.", "r²SCAN can give a metal moments that are too large, or that the real one lacks, and can choose the wrong order."], "caution": "The crystal's structure or ground state is in some doubt; see the notes after the results.", "structure": {"cell": {"a": 6.627, "b": 10.634, "c": 3.703}, "sites": [["Ba", "4g", 0.0516, 0.3267, 0], ["Pa", "2b", 0, 0, 0.5], ["O", "4g", 0.1784, 0.0636, 0], ["O", "4h", 0.1431, 0.821, 0.5]], "relaxed_in": "r²SCAN", "starting_structure": "a calculated one from the Alexandria database"}, "ground_state": {"method": "r²SCAN", "program": "dft", "energy_above_hull_meV_per_atom": 0, "magnetic_order": "ferromagnetic", "kind_of_order_is_decided_in_this_method": false}, "notes_on_the_results": {"notes": ["The conductivity isn't settled, since in 1 of the first 2 pairs of displaced supercells the electrons settled with other magnetic moments than the crystal's at rest. The supercells have other k-points and another smearing than the ground state, which can change a metal's moments too.", "The remaining notes are on the crystal's structure and ground state.", "The magnetic order is undecided, since the lowest states are too close to rank with confidence.", "r²SCAN puts the filled 5f levels of protactinium too high and the empty ones too low, which can close a gap, and then makes its magnetic order unreliable. Such salts are usually insulators, so the real crystal may well have a gap."]}, "run_times": {"this_calculation": ["Drawing of randomly displaced supercells: 2 s on 4 vCPUs (AMD EPYC).", "r²SCAN single point, 4 runs (spin-polarised): from 49 s (42 atoms, 36 k-points) to 6.3 min (70 atoms, 24 k-points) on 16 vCPUs, summing to 12 min.", "Together these used 3.3 vCPU-hours."]}}